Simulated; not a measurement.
{"formula": "Tb2Si2O7", "space_group": "P-1", "property": "orbital make-up of the electronic states", "method": {"name": "r²SCAN, with Löwdin's projections of the states", "program": "our DFT code", "known_error": "In our tests on 61 crystals, our DFT code and VASP agreed within 0.05 eV on a centre and 1 point on a share nine times in ten, but another choice of orbitals often changes a share by 10 to 60% of itself, and typically moves a centre by 0.1 eV, or by 0.3 for an early metal's d and 0.7 for a metal's p."}, "notes": ["Our DFT code projects the states on free atoms' orbitals, made orthogonal by Löwdin's method, and our own script averages over energy, so counts and shares are approximate.", "A shell's centre is the mean energy of the middle 80% of its filled states, over all its element's atoms, and its marks are the means around their 10% and 90% points. Its count includes its share of the bonds, so a formally empty shell has one too.", "What a shell has below the lowest energy that is counted, as in the 2s bands of N, O and F, is left out, so its count can be short.", "Energies are from the valence-band top, and states are counted down to −12 eV. A shell may have gaps between its marks, so its centre is a mean and needn't be a level. Weight in a distant band can pull a mark far out, and the centre too.", "The shares of the highest filled and the lowest empty state are means over any states that are degenerate with them. Those within 0.3 eV can differ, since a flatter band nearby can outweigh that state.", "The d shell of Tb is wide enough to take in part of the neighbours' states, so its weight in the filled states can be too high.", "The remaining notes are on the crystal's structure and ground state.", "Tb is calculated as trivalent, with its 4f electrons held in the core, so their moment and levels are left out. Its PAW file is pslibrary's, regenerated with an added f projector that was set by agreement with VASP.", "Tb's filled 4f level can really lie above the anions' bands, and narrow the gap greatly.", "The gap in r²SCAN is usually too narrow, unless a real 4f level lies inside it."], "caution": "Some of these results are doubtful; see the notes after them.", "values": {"filled_shells": {"Tb 5d": {"electrons_per_atom": 1.1, "centre_eV": -3.16, "lower_mark_eV": -5.3, "upper_mark_eV": -1.2}, "Si 3p": {"electrons_per_atom": 0.9, "centre_eV": -4.29, "lower_mark_eV": -6.1, "upper_mark_eV": -2.2}, "O 2p": {"electrons_per_atom": 5.0, "centre_eV": -2.65, "lower_mark_eV": -5.4, "upper_mark_eV": -0.8}}, "shares_within_0.3_eV_of_the_valence_band_top_percent": {"O 2p": 95, "Tb 5d": 3, "the rest": 2}, "shares_within_0.3_eV_of_the_conduction_band_bottom_percent": {"Tb 5d": 36, "O 2p": 6, "Si 3p": 2, "the rest": 56}, "shares_of_the_highest_filled_state_percent": {"O 2p": 97, "Tb 5d": 1, "the rest": 2}, "shares_of_the_lowest_empty_state_percent": {"Tb 5d": 23, "O 2p": 4, "Si 3p": 1, "the rest": 72}}, "structure": {"cell": {"a": 6.628, "b": 6.655, "c": 12.049, "alpha": 94.2, "beta": 90.87, "gamma": 91.72}, "sites": [["Tb", "2i", 0.0513, 0.326, 0.1158], ["Tb", "2i", 0.1171, 0.0886, 0.3591], ["Tb", "2i", 0.3268, 0.8264, 0.1085], ["Tb", "2i", 0.369, 0.225, 0.632], ["Si", "2i", 0.1451, 0.6249, 0.3821], ["Si", "2i", 0.1549, 0.1503, 0.8839], ["Si", "2i", 0.3766, 0.7281, 0.5955], ["Si", "2i", 0.4886, 0.6676, 0.8254], ["O", "2i", 0.0009, 0.3347, 0.918], ["O", "2i", 0.0018, 0.9894, 0.8145], ["O", "2i", 0.0358, 0.2301, 0.5733], ["O", "2i", 0.0745, 0.4174, 0.3139], ["O", "2i", 0.2273, 0.9075, 0.6228], ["O", "2i", 0.2308, 0.0856, 0.0035], ["O", "2i", 0.2877, 0.7789, 0.314], ["O", "2i", 0.2885, 0.5747, 0.4909], ["O", "2i", 0.3015, 0.7094, 0.9064], ["O", "2i", 0.3482, 0.2114, 0.8137], ["O", "2i", 0.3565, 0.4879, 0.1261], ["O", "2i", 0.3784, 0.1385, 0.2108], ["O", "2i", 0.4001, 0.5733, 0.696], ["O", "2i", 0.4155, 0.1717, 0.4458]], "relaxed_in": "r²SCAN", "starting_structure": "a measured one from the Crystallography Open Database"}, "ground_state": {"method": "r²SCAN", "program": "our DFT code", "energy_above_hull_meV_per_atom": 0, "magnetic_order_without_4f_moments": "none"}, "notes_on_the_results": {"notes": ["The rest of the states lies in shells that aren't named, such as most elements' outer s, or in no orbital, as between the atoms. At the conduction-band bottom it is so large that the named shells are a poor description. Most metals' empty p shells aren't projected on, so their neighbours' counts and shares take in part of that weight."]}, "run_times": {"this_property": ["Our DFT code, r²SCAN single point with density of states (44 atoms, 48 k-points, 405-point k-mesh for the density of states): 3.9 min on 16 vCPUs (AMD EPYC)."]}}